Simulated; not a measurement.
{"formula": "GdRhBr6", "space_group": "C2", "property": "band gap", "method": {"name": "HSE06, without phonons or spin–orbit coupling", "program": "dft", "known_error": "In our tests on 13 compounds of Ru, Rh or Os without moments, to which it gave under 2.3 eV, HSE06's gap was always wider than the measured one, by 0.35 eV on average."}, "notes": ["The least direct gap is taken within one spin.", "HSE06's band edges were sought on its k-mesh, at points where the ground state's bands lie at or near their edges, and where its own levels pointed to a narrower gap. So a place that symmetry doesn't fix is usually taken from those bands, and is only rough.", "HSE06 with spin–orbit coupling isn't set up here for magnets.", "Coordinates of k are in the reciprocal axes of the conventional cell.", "The remaining notes are on the crystal's structure and ground state.", "r²SCAN+rVV10 can choose the wrong magnetic order, or give one to a crystal that really has none."], "caution": "The crystal's structure or ground state is in some doubt; see the notes after the results.", "structure": {"cell": {"a": 6.66, "b": 11.496, "c": 6.605, "beta": 109.35}, "sites": [["Gd", "2a", 0, 0, 0], ["Rh", "2a", 0, 0.6677, 0], ["Br", "4c", 0.2246, 0.6727, 0.7618], ["Br", "4c", 0.2355, 0.8157, 0.2471], ["Br", "4c", 0.223, 0.5144, 0.2435]], "relaxed_in": "r²SCAN+rVV10", "starting_structure": "a calculated one from the Open Quantum Materials Database"}, "values": {"band_gap_eV": 2.77, "gap_type": "between opposite spins", "valence_top_at": "near k = (0.5, 0, −0.5)", "conduction_bottom_at": "zone-boundary point k = (0, 1, 0.5)", "least_direct_gap_eV": 2.96, "least_direct_gap_at": "near k = (0.41, 0, −0.43)", "band_gap_with_spin_orbit_eV": null}, "ground_state": {"method": "r²SCAN+rVV10", "program": "dft", "energy_above_hull_meV_per_atom": 48, "band_gap_eV": 1.66, "magnetic_order": "ferromagnetic", "kind_of_order_is_decided_in_this_method": false}, "notes_on_the_results": {"notes": ["The valence top is in the majority spin, and the conduction bottom in the other.", "The remaining notes are on the crystal's structure and ground state.", "The magnetic order is undecided, since the lowest states are too close to rank with confidence."]}, "run_times": {"this_property": ["HSE06 single point with band energies (8 atoms, 36 k-points, bands at 5 k-points, spin-polarised): 58 s on 16 vCPUs (Intel Xeon)."]}}